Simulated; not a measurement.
{"formula": "Ca2Ni17", "space_group": "R-3m", "property": "magnetocrystalline anisotropy and orbital moments", "method": {"name": "r²SCAN with spin–orbit coupling, in the projected form, by second variation, summed by tetrahedra, without the spins' canting", "program": "dft", "known_error": "On 20 ferromagnetic metals in our tests, given their measured structures and orders, it had the measured easy direction for 16 and the anisotropy constant within a factor of two for 10, but another order can reverse its sign. r²SCAN has no unique form for spins that can tilt. On 60 random magnets with small cells, in the DFT code but with smearing, older PAW data and coarser k-meshes, the spin–orbit part in its multicollinear form, which we trust less, differed from the projected form's by a median of 21%, and had the other sign for 6."}, "notes": ["The anisotropy field is 2K/M, the magnetic hardness is √(K/μ₀M²), and the bound on the energy product is for a coercivity as large as that field.", "The anisotropy is for 0 K, and includes the dipolar energy. We haven't tested the orbital moments against measurements.", "An element's sites are numbered as they come in the structure.", "The remaining notes are on the crystal's structure and ground state.", "r²SCAN can give a metal moments that are too large, or that the real one lacks, and can choose the wrong order."], "structure": {"cell": {"a": 8.25, "c": 11.95}, "sites": [["Ca", "6c", 0, 0, 0.3425], ["Ni", "6c", 0, 0, 0.0976], ["Ni", "9d", 0.5, 0, 0.5], ["Ni", "18f", 0.2897, 0, 0], ["Ni", "18h", 0.165, 0.835, 0.1786]], "relaxed_in": "r²SCAN", "starting_structure": "a calculated one from the Alexandria database"}, "values": {"anisotropy_constant_MJ_per_m3": 0.7, "anisotropy_energy_meV_per_magnetic_atom": 0.06, "easy_axis": "c", "direction_is_clear_of_the_k_point_error": true, "anisotropy_field_T": 3.4, "magnetic_hardness_parameter": 1.8, "bound_on_the_energy_product_kJ_per_m3": 54, "spin_magnetisation_T": 0.52, "orbital_moments_μB": {"spins along c": {"Ni1": 0.063, "Ni2": 0.041, "Ni3": 0.059, "Ni4": 0.047}, "spins along a": {"Ni1": 0.059, "Ni2": 0.04, "Ni3": 0.045, "Ni4": 0.051}}}, "ground_state": {"method": "r²SCAN", "program": "dft", "energy_above_hull_meV_per_atom": 14, "magnetic_order": "ferromagnetic"}, "notes_on_the_results": {"notes": ["Spin–orbit coupling is added to the collinear state by second variation. In r²SCAN the spin moments within atomic spheres are Ca −0.06, Ni1 0.75, Ni2 0.66, Ni3 0.75, Ni4 0.68 μB.", "The easy axis is c. Spins at right angles to it, along a, cost 0.060 meV per magnetic atom more, so K = 0.70 MJ/m³, to within about 0.04 from the k-points and how they are summed.", "In meV per magnetic atom, the energy along a less that along c is made of +0.052 from spin–orbit coupling in second variation with smearing, +0.007 from removing the smearing and +0.001 from the dipolar fields between the atoms (without a sample's shape). Half the change in each element's spin–orbit energy is Ca +0.000, Ni +0.053. That splits what two elements cause together equally between them, and would add up to the first part if second order were exact.", "Orbital moments are means over a site's atoms, projected on orthogonalised (Löwdin) atomic orbitals, in second variation, and positive where parallel to the atom's spin.", "The dipolar part is summed over the spin density of the run without spin–orbit coupling. It leaves out each atom's field on itself, taking an atom to be all the points that lie nearest to it.", "In its projected form, r²SCAN sees the spin density only along the direction that is being tested, so a tilt of the spins away from that direction has no exchange field. Symmetry lets the spins cant when they lie along some of these directions. The projected form leaves out the energy of that canting, which can exceed the whole anisotropy, and reverse its sign.", "The finest k-mesh has 1,400 points. The directions' energies are summed on it by tetrahedra, which have no smearing but converge more slowly with the k-mesh. The density, the spin and orbital moments and the elements' shares have a Gaussian smearing of 0.1 eV. The PAW data and the cutoff, of 528 eV, are the defaults of the DFT code."]}, "run_times": {"this_property": ["r²SCAN single point (19 atoms, 175 k-points, spin-polarised): 24 s on 8 vCPUs (Intel Xeon).", "NumPy and SciPy, dipolar sum over the spin density: 8 s on 8 vCPUs (Intel Xeon).", "r²SCAN single point with force-theorem magnetic anisotropy, continued from the converged state (19 atoms, 175 k-points, 1,400-point k-mesh for the non-self-consistent bands, spin-polarised): 5.9 min on 8 vCPUs (Intel Xeon).", "Together these used 51 vCPU-minutes."]}}